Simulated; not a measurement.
{"formula": "AgCuF3", "space_group": "P-1", "property": "orbital make-up of the electronic states", "method": {"name": "r²SCAN, with Löwdin's projections of the states", "program": "our DFT code", "known_error": "In our tests on 61 crystals, our DFT code and VASP agreed within 0.05 eV on a centre and 1 point on a share nine times in ten, but another choice of orbitals often changes a share by 10 to 60% of itself, and typically moves a centre by 0.1 eV, or by 0.3 for an early metal's d and 0.7 for a metal's p."}, "notes": ["Our DFT code projects the states on free atoms' orbitals, made orthogonal by Löwdin's method, and our own script averages over energy, so counts and shares are approximate.", "A shell's centre is the mean energy of the middle 80% of its filled states, over all its element's atoms, and its marks are the means around their 10% and 90% points. Its count includes its share of the bonds, so a formally empty shell has one too.", "What a shell has below the lowest energy that is counted, as in the 2s bands of N, O and F, is left out, so its count can be short.", "Energies are from the valence-band top, and states are counted down to −12 eV. A shell may have gaps between its marks, so its centre is a mean and needn't be a level. Weight in a distant band can pull a mark far out, and the centre too.", "The shares of the highest filled and the lowest empty state are means over any states that are degenerate with them. Those within 0.3 eV can differ, since a flatter band nearby can outweigh that state.", "The rest of the states lies in shells that aren't named, such as most elements' outer s, or in no orbital, as between the atoms. Most metals' empty p shells aren't projected on, so their neighbours' counts and shares take in part of that weight.", "The remaining notes are on the crystal's structure and ground state.", "r²SCAN can choose the wrong magnetic order, or give one to a crystal that really has none."], "caution": "The crystal's structure or ground state is in some doubt; see the notes after the results.", "values": {"filled_shells": {"Ag 4d": {"electrons_per_atom": 10.0, "centre_eV": -0.92, "lower_mark_eV": -2.4, "upper_mark_eV": -0.5}, "Cu 3d": {"electrons_per_atom": 9.1, "centre_eV": -1.97, "lower_mark_eV": -5.2, "upper_mark_eV": -0.5}, "F 2p": {"electrons_per_atom": 5.7, "centre_eV": -4.31, "lower_mark_eV": -6.0, "upper_mark_eV": -1.7}}, "shares_within_0.3_eV_of_the_valence_band_top_percent": {"Cu 3d": 69, "F 2p": 17, "Ag 4d": 11, "the rest": 3}, "shares_within_0.3_eV_of_the_conduction_band_bottom_percent": {"Cu 3d": 73, "F 2p": 23, "Ag 4d": 1, "the rest": 4}, "shares_of_the_highest_filled_state_percent": {"Cu 3d": 72, "F 2p": 20, "Ag 4d": 5, "the rest": 4}, "shares_of_the_lowest_empty_state_percent": {"Cu 3d": 75, "F 2p": 20, "Ag 4d": 1, "the rest": 3}}, "structure": {"cell": {"a": 5.555, "b": 5.553, "c": 8.08, "alpha": 89.14, "beta": 89.39, "gamma": 85.64}, "sites": [["Ag", "2i", 0.0338, 0.503, 0.2502], ["Ag", "2i", 0.4649, 0.0121, 0.7503], ["Cu", "1a", 0, 0, 0], ["Cu", "1b", 0, 0, 0.5], ["Cu", "1e", 0.5, 0.5, 0], ["Cu", "1h", 0.5, 0.5, 0.5], ["F", "2i", 0.0268, 0.9228, 0.7276], ["F", "2i", 0.1866, 0.2673, 0.9648], ["F", "2i", 0.2336, 0.3127, 0.5354], ["F", "2i", 0.2858, 0.7868, 0.4514], ["F", "2i", 0.2922, 0.7917, 0.0443], ["F", "2i", 0.4946, 0.4202, 0.2278]], "relaxed_in": "r²SCAN", "starting_structure": "a calculated one from the Materials Project"}, "ground_state": {"method": "r²SCAN", "program": "our DFT code", "energy_above_hull_meV_per_atom": 0, "magnetic_order": "antiferromagnetic"}, "notes_on_the_results": {"notes": ["The remaining notes are on the crystal's structure and ground state.", "Without a U, the gap in r²SCAN of a compound with moments on an open d shell can be several times too narrow."]}, "run_times": {"this_property": ["Our DFT code, r²SCAN single point with density of states (40 atoms, 36 k-points, 392-point k-mesh for the density of states, spin-polarised): 5.6 min on 16 vCPUs (AMD EPYC)."]}}